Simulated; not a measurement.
{"formula": "HfRh2Ag", "space_group": "P4/mmm", "property": "orbital make-up of the electronic states", "method": {"name": "r²SCAN, with Löwdin's projections of the states", "program": "our DFT code", "known_error": "In our tests on 61 crystals, our DFT code and VASP agreed within 0.05 eV on a centre and 1 point on a share nine times in ten, but another choice of orbitals often changes a share by 10 to 60% of itself, and typically moves a centre by 0.1 eV, or by 0.3 for an early metal's d and 0.7 for a metal's p."}, "notes": ["Our DFT code projects the states on free atoms' orbitals, made orthogonal by Löwdin's method, and our own script averages over energy, so counts and shares are approximate.", "A shell's centre is the mean energy of the middle 80% of its filled states, over all its element's atoms, and its marks are the means around their 10% and 90% points. Its count includes its share of the bonds, so a formally empty shell has one too.", "Energies are from the Fermi level, and states are counted down to −12 eV, or −17 for Hf 5d. A shell may have gaps between its marks, so its centre is a mean and needn't be a level. Weight in a distant band can pull a mark far out, and the centre too.", "Densities of states are of both spins, and are converged to about 5%, except beside narrow peaks and in dips. Those at the Fermi level are averaged over about 0.1 eV, so beside a steep edge they take in its tail.", "The rest of the states lies in shells that aren't named, such as most elements' outer s, or in no orbital, as between the atoms. Most metals' empty p shells aren't projected on, so their neighbours' counts and shares take in part of that weight.", "These states are calculated without spin–orbit coupling, which would split Hf 5d."], "values": {"filled_shells": {"Hf 5d": {"electrons_per_atom": 2.8, "centre_eV": -2.77, "lower_mark_eV": -5.3, "upper_mark_eV": -0.7}, "Rh 4d": {"electrons_per_atom": 8.4, "centre_eV": -2.08, "lower_mark_eV": -4.4, "upper_mark_eV": -0.5}, "Ag 4d": {"electrons_per_atom": 9.7, "centre_eV": -5.01, "lower_mark_eV": -5.7, "upper_mark_eV": -2.6}}, "states_at_the_fermi_level_per_eV_per_atom": 0.85, "mean_states_per_eV_per_atom_in_ranges_from_the_fermi_level": {"−1.5 to 0 eV": 1.19, "−0.3 to 0 eV": 1.32, "0 to 0.3 eV": 0.43, "0 to 1.5 eV": 0.18}, "shares_at_the_fermi_level_percent": {"Rh 4d": 72, "Hf 5d": 10, "Ag 4d": 8, "the rest": 10}, "states_at_the_fermi_level_per_eV_per_atom_of_its_element": {"Hf 5d": 0.32, "Rh 4d": 1.22, "Ag 4d": 0.26}}, "structure": {"cell": {"a": 4.119, "c": 3.716}, "sites": [["Hf", "1a", 0, 0, 0], ["Rh", "2e", 0, 0.5, 0.5], ["Ag", "1c", 0.5, 0.5, 0]], "relaxed_in": "r²SCAN", "starting_structure": "a calculated one from the Alexandria database"}, "ground_state": {"method": "r²SCAN", "program": "our DFT code", "energy_above_hull_meV_per_atom": 106, "magnetic_order": "none"}, "notes_on_the_results": {"notes": ["Within 1.5 eV of the Fermi level the density of states, per eV and atom and averaged over about 0.1 eV, is highest (1.41) at the lower end of that range. Within 1.5 eV of the Fermi level it is lowest (0.050) at +1.05 eV."]}, "run_times": {"this_property": ["Our DFT code, r²SCAN single point with density of states (4 atoms, 810 k-points, 4,608-point k-mesh for the density of states): 35 s on 4 vCPUs (Intel Xeon)."]}}